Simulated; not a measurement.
{"formula": "MgHgS2", "space_group": "P3m1", "property": "point defect", "of": {"defect": "interstitial S"}, "method": {"name": "HSE06 supercell at one k-point, with the atoms held where r²SCAN left them after a search in PBEsol, and corrected for its size", "program": "VASP 6.6.1, with our DFT code for the band gap and the permittivities, and pydefect 0.10.1 for the correction"}, "notes": ["Charges from +2 to −2 were calculated, in a supercell of 48 atoms whose images lie 10.6 Å apart. There, at one mean-value k-point, away from Γ, VASP relaxed 16 defect structures with PBEsol, and then, with r²SCAN, the best at each charge that the defect held. A relaxation stops, often at its first step in the second functional, once it is predicted to gain under 4 meV more in the first or 8 meV in the second, and that gain is counted. One that runs out of steps may have up to 50 meV left. The size correction (after Kumagai and Oba) uses a static permittivity of 10.0 to 12.1 by axis.", "Only its likeliest places were calculated, so a lower one may have been missed. Only the nearest neighbours are listed, so longer bonds may be left out."], "caution": "The crystal's structure or ground state is in some doubt; see the notes after the results.", "values": {"host_band_gap_eV": 1.73, "stable_charges": [2, 0], "transition_levels": [{"charges": "+2/0", "above_valence_band_eV": 0.51, "below_conduction_band_eV": 1.21}]}, "structure": {"cell": {"a": 4.108, "c": 6.66}, "sites": [["Mg", "1a", 0, 0, 0], ["Hg", "1b", "1/3", "2/3", 0.4892], ["S", "1a", 0, 0, 0.6309], ["S", "1b", "1/3", "2/3", 0.105]], "relaxed_in": "r²SCAN", "starting_structure": "a calculated one from the Open Quantum Materials Database"}, "ground_state": {"method": "r²SCAN", "program": "our DFT code", "energy_above_hull_meV_per_atom": 40, "magnetic_order": "none"}, "notes_on_the_results": {"notes": ["VASP then ran HSE06 on three of the defect's structures and on the perfect cell, with the atoms held. Those are the states that were stable in r²SCAN or might become so, and the hybrid hasn't tested any other charge. The valence-band top is the perfect cell's highest level, moved by r²SCAN's step from its k-point to the true top, and the gap of 1.7 eV is HSE06's by our DFT code. These values leave out spin–orbit coupling, which narrows the ground state's gap by 0.03 eV.", "As the Fermi level rises through the gap, the defect's charge goes from +2 to 0. (+2/0) lies 0.51 eV above the valence-band top and 1.21 eV below the conduction-band bottom. It takes more than one electron at once (negative U), and there the charge +1 lies 0.13 eV higher. No negative state was found to be stable in the gap.", "Counting from the valence-band top, the study from r²SCAN's energies, in the same gap, has (+2/0) at 0.49 eV.", "At a charge of 0, it has 1 S at 2.10 Å and 2 Mg at 2.53 Å, and one S atom has moved 1.0 Å away from it. At a charge of +2, it has 2 S at 2.03 to 2.17 Å, and one Mg atom has moved 1.4 Å away from it.", "The remaining notes are on the crystal's structure and ground state.", "Another structure of this formula, one from Alexandria in space group Pna2_1, lies 5 meV per atom below the crystal.", "Without spin–orbit coupling, a narrow gap in r²SCAN of a compound of Sb, Te, Hg or Tl can be too wide as well as too narrow."], "on_the_method": {"known_error": "This sort of defect wasn't checked systematically, but donors' levels deeper than 0.1 eV were 0.3 eV from measured ones on average, and anion vacancies' 0.5 eV."}}, "run_times": {"this_property": ["Our DFT code, r²SCAN single point (4 atoms, 144 k-points): 5 s on 4 vCPUs (Intel Xeon).", "Our DFT code, HSE06 single point (4 atoms, 196 k-points): 22 s on 16 vCPUs (Intel Xeon).", "Our DFT code, r²SCAN single point with band energies (4 atoms, 240 k-points, bands at 4 k-points): 5 s on 4 vCPUs (Intel Xeon).", "Our DFT code, r²SCAN DFPT Γ-point phonons, permittivity and Born charges with their ground state (4 atoms, 288 k-points, 1,125-point k-mesh for the density and further k-points of its own for the field's response): 25 s on 16 vCPUs (AMD EPYC).", "pydefect, finite-size charge corrections, 17 runs: 2 to 3 s each on 4 vCPUs, summing to 36 s.", "Its runs, timed or not, include those on the perfect crystal, and the semilocal search for the defect's structures."]}}